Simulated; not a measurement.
{"formula": "Fr2MnPo2", "space_group": "Ibam", "property": "altermagnetism and spin splitting", "method": {"name": "r²SCAN+rVV10", "program": "dft", "known_error": "Its classing of a given order agreed with a second analysis for all 137 antiferromagnets in our tests, so it is as sure as the calculated order and structure."}, "notes": ["These values belong to the calculated collinear order, which may well not be the real one, and another order would have others.", "The values leave out spin–orbit coupling.", "The remaining notes are on the crystal's structure and ground state.", "Nearly all the compounds of Fr and Po from which the hull is built are copies of like elements' compounds, so a missing competing phase is likelier than usual.", "Without spin–orbit coupling, the gap in r²SCAN+rVV10 of a compound of Pb, Bi or Po can be far wider than the real one, as it is in PbTe and Bi₂Te₃.", "With spin–orbit coupling a gap in r²SCAN+rVV10 is usually too narrow, so it needn't be nearer the real one than the gap without.", "r²SCAN+rVV10 can choose the wrong magnetic order, or give one to a crystal that really has none."], "values": {"is_altermagnet": false, "largest_spin_moment_within_a_sphere_μB": 4.4}, "structure": {"cell": {"a": 8.172, "b": 15.785, "c": 7.33}, "sites": [["Fr", "8j", 0.1691, 0.3545, 0], ["Mn", "4a", 0, 0, 0.25], ["Po", "8j", 0.1816, 0.1006, 0]], "relaxed_in": "r²SCAN+rVV10", "starting_structure": "a guess, made by putting other elements into another crystal's structure, with its cell estimated from like compounds, by learned potentials and a fit to DFT's volumes"}, "ground_state": {"method": "r²SCAN+rVV10", "program": "dft", "energy_above_hull_meV_per_atom": 0, "magnetic_order": "antiferromagnetic"}, "notes_on_the_results": {"notes": ["In the calculated order, spins are opposed in all of the Mn–Mn pairs at 3.67 Å. The real crystal's pattern can be another.", "It isn't an altermagnet, since an inversion takes one spin's atoms to the other's, which makes the two spins' bands the same at every k-point. None of the orders that were searched is one."]}}